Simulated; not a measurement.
{"material": "amorphous Hf₅₃La₁₉Y₁₉Si₉ oxide", "nominal_atomic_percent": {"Hf": 18.86, "La": 6.76, "O": 64.41, "Si": 3.2, "Y": 6.76}, "how_its_cells_were_made": "The learned potential PET-MAD-S 1.6 cooled 6 melts of about 101 atoms (starting temperature 4000 to 4500 K) at 89 to 99 K/ps, with its pressure corrected to DFT's, to 45% of their starting temperature, and then to 300 K in a few ps. VASP, in r²SCAN+rVV10 without spin, then relaxed each glass's atoms and volume at 0 K. Springs kept the hot anions from pairing. So fast a quench leaves more disorder than a real glass has, and the composition may really crystallise or unmix.", "cell": "Number 1 of 6. One cell's values scatter about the glass's.", "atoms_in_the_cell": {"Hf": 19, "La": 7, "O": 65, "Si": 3, "Y": 7}, "structure": {"method": "A learned potential's quench, last relaxed in r²SCAN+rVV10 by our DFT code.", "cubic_cell_side_angstrom": 11.063, "positions_angstrom": {"Hf": [[5.48, 2.17, 2.13], [10.97, 4.84, 10.52], [2.53, 7.87, 4.33], [6.0, 7.51, 3.16], [2.99, 5.75, 7.2], [10.79, 3.72, 4.07], [4.39, 7.51, 9.68], [4.51, 9.89, 1.47], [10.91, 5.7, 6.51], [9.03, 6.83, 9.04], [6.84, 8.96, 10.75], [7.15, 4.81, 4.32], [10.69, 0.18, 4.6], [3.61, 3.57, 4.35], [7.52, 10.28, 3.44], [6.58, 6.12, 7.11], [3.66, 3.67, 10.12], [9.61, 9.96, 0.64], [1.26, 9.66, 2.24]], "La": [[1.75, 2.08, 1.57], [2.63, 5.85, 1.49], [6.73, 5.03, 10.99], [0.8, 9.27, 6.98], [1.49, 2.43, 7.52], [8.63, 3.35, 7.26], [9.7, 6.57, 2.28]], "O": [[2.5, 7.78, 11.01], [3.18, 9.54, 3.15], [10.82, 3.61, 6.12], [3.34, 2.31, 5.83], [0.9, 9.3, 4.38], [1.56, 7.51, 2.66], [2.7, 10.6, 8.08], [8.58, 5.56, 5.97], [5.66, 9.58, 3.21], [6.94, 1.17, 3.24], [5.4, 0.55, 0.92], [10.74, 5.75, 4.42], [7.67, 9.87, 1.3], [1.23, 0.44, 3.24], [8.09, 8.18, 3.46], [3.79, 1.67, 3.22], [1.64, 6.94, 6.0], [6.44, 6.64, 5.07], [0.34, 10.9, 0.71], [2.49, 7.37, 8.58], [4.8, 6.36, 7.93], [0.76, 9.18, 9.42], [8.8, 4.07, 3.45], [0.12, 6.82, 9.94], [9.02, 5.74, 10.94], [7.0, 5.84, 2.51], [4.03, 3.39, 1.12], [11.0, 2.83, 10.83], [10.97, 0.98, 9.01], [4.96, 9.01, 7.95], [7.03, 1.48, 7.73], [6.44, 4.07, 6.28], [4.07, 6.9, 3.42], [10.58, 8.63, 1.69], [8.89, 8.56, 10.33], [6.47, 7.23, 9.89], [10.06, 5.05, 8.47], [1.32, 4.83, 7.57], [7.08, 2.86, 1.02], [10.23, 7.46, 7.33], [5.58, 7.99, 1.24], [7.65, 7.81, 7.55], [10.83, 2.63, 2.4], [7.38, 9.87, 5.38], [4.73, 9.36, 10.51], [4.39, 5.69, 10.63], [7.08, 10.48, 9.53], [1.11, 0.62, 5.96], [8.81, 2.63, 9.45], [5.57, 3.06, 9.58], [1.92, 4.7, 10.49], [0.27, 5.27, 1.37], [1.85, 3.85, 3.5], [9.11, 0.91, 0.11], [7.56, 5.28, 8.62], [4.8, 0.18, 6.63], [2.58, 1.98, 9.96], [5.56, 3.7, 3.65], [9.92, 9.95, 5.93], [3.2, 9.28, 5.91], [3.71, 5.15, 5.5], [9.46, 10.87, 2.86], [2.72, 10.63, 0.99], [3.54, 3.86, 8.07], [9.71, 1.89, 4.64]], "Si": [[1.41, 7.76, 9.79], [10.04, 1.77, 10.08], [3.92, 9.98, 7.22]], "Y": [[8.69, 8.08, 5.62], [2.96, 0.24, 4.7], [1.85, 10.98, 10.07], [6.98, 1.47, 10.16], [6.79, 10.36, 7.38], [8.81, 2.0, 2.31], [5.18, 2.52, 7.28]]}}, "density": {"method": "The volume that VASP's r²SCAN+rVV10 gave after the learned potential's quench.", "known_error": "It was 4% from the measured density (root mean square) in 45 oxide glasses and dense films.", "g_per_cm3": 7.49}, "thermal_conductivity": {"method": "Calculated by the harmonic theory of Allen and Feldman, in r²SCAN+rVV10 without spin, by our plane-wave PAW DFT code. That relaxed the cell's atoms again at its volume, to 0.003 eV/Å, and found its force constants by perturbation theory, at 500 eV and Γ. They were interpolated to 4×4×4 wavevectors, with the long-ranged forces of the Born charges. A mode's diffusivity sums its couplings to the others by the heat flux, and we gave that sum's delta function a Gaussian's standard deviation of 1 meV, which is four spacings of the lower half of the modes. The modes have Bose–Einstein statistics, and the structure is frozen at every temperature. Anharmonicity, the long free paths of sound waves, any electrons' heat and a film's interfaces are left out.", "known_error": "It usually reads low, and it failed its check on films. For about 55 bulk oxide glasses at room temperature, it gave a median 0.8 of the measured value, and 0.65 to 1.1 for eight in ten. About a quarter of those were measured as diffusivities, which we multiplied by our own heat capacities. For 19 oxide and nitride films the median was 0.8 too, but that range was 0.5 to 1.6, and it predicted the changes between one laboratory's films no better than assuming none. In–Zn and In–Ga–Zn oxides read 0.45 to 0.75, and no oxide of Hf or Zr could be checked. Other temperatures are nearly unchecked, and the cold values can be much lower still, as Si₃N₄'s was at 100 K.", "cautions": ["Some of these results are doubtful; see the notes after them."], "at_300_k_w_per_m_k": 0.795, "along_x_y_and_z_at_300_k_w_per_m_k": [0.831, 0.759, 0.796], "by_temperature_w_per_m_k": {"100 K": 0.41, "150 K": 0.56, "200 K": 0.668, "250 K": 0.743, "300 K": 0.795, "400 K": 0.859, "500 K": 0.894, "600 K": 0.915}, "notes_on_the_results": {"cautions": ["In this cell, the Bragg reflections are near or over our limit for a glass, so there may be some crystalline order."]}}, "dielectric_response": {"method": "Perturbation theory in r²SCAN+rVV10 by our DFT code, on a shifted 2×2×2 mesh, with the ions' part from the harmonic modes at Γ. One soft mode can dominate that part in a cell.", "known_error": "These weren't themselves checked against measurements. In 356 oxide cells both constants were a median 2% above those of a method in VASP, whose static constant erred by about 25% against measured oxides. That one was 1.6 to 1.8 times too high for five of nine films with much La or Zr, and only 0.4 to 0.6 of the four highest measured constants, those of Nb₂O₅, SrTa₂O₆, LaLuO₃ and a bismuth borate.", "electronic_dielectric_constant": 4.09, "static_dielectric_constant": 18.4, "mean_born_charges_e": {"Hf": 4.84, "La": 4.19, "O": -2.43, "Si": 3.29, "Y": 3.8}}, "run_times": ["r²SCAN+rVV10 relaxation, perturbation theory with a field and Allen–Feldman sums in our DFT code (101 atoms): 992 s on 16 vCPUs (AMD EPYC)."]}